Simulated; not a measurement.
{"formula": "Rb2CmF6", "space_group": "P-62m", "property": "Bader charges", "method": {"name": "r²SCAN, with Bader's analysis of the density", "program": "our DFT code", "known_error": "In our tests on over 100 crystals, our DFT code's and VASP's mean charges of an element differed by 0.01 e in the median, and by about 0.3 e at most, in perchlorates, where our DFT code's match a calculation with all the electrons."}, "notes": ["Sites are numbered by element in the order of the structure's list, and are given only where an element's atoms differ by 0.05 e or more.", "A range is over the atoms of one site, which the magnetic order or its distortion makes unlike.", "A Bader charge is not an oxidation state: in a salt it's usually smaller, and in an alloy it also counts how the atoms share the space.", "Our own script averages the atoms' charges, and gives any maximum of the density on a bond between two like atoms of a non-metal or metalloid to those atoms.", "The values leave out spin–orbit coupling.", "The remaining notes are on the crystal's structure and ground state.", "Nearly all the compounds of Cm from which the hull is built are copies of like elements' compounds, so a missing competing phase is likelier than usual.", "A partly filled 5f shell has several states in r²SCAN, and a calculation can end in one that is up to 0.1 eV per atom above the lowest, with another gap and another ranking of the magnetic orders.", "The ground state's moments on curium are the spins alone, without the orbital moments that spin–orbit coupling brings. The real moments on curium, and their order, may be quite different, or they may vanish.", "r²SCAN puts the filled 5f levels of curium too high and the empty ones too low, so the real gap may be much wider than r²SCAN's, as it was by 1.5 to 2 eV in our tests of three dioxides.", "The ground state's two gaps alone don't show whether spin–orbit coupling has inverted the bands.", "With spin–orbit coupling a gap in r²SCAN is usually too narrow, unless the bands are inverted, so it needn't be nearer the real one than the gap without.", "r²SCAN can choose the wrong magnetic order, or give one to a crystal that really has none."], "caution": "The crystal's structure or ground state is in some doubt; see the notes after the results.", "values": {"mean_charges_e": {"Rb": 0.91, "Cm": 2.67, "F": -0.75}, "charges_of_unlike_sites_e": {"F1": {"from": -0.77, "to": -0.71}, "F2": {"from": -0.78, "to": -0.73}}, "mean_basin_volumes_Å3": {"Rb": 23.9, "Cm": 14.4, "F": 14.3}}, "structure": {"cell": {"a": 6.809, "c": 3.683}, "sites": [["Rb", "2c", "1/3", "2/3", 0], ["Cm", "1b", 0, 0, 0.5], ["F", "3f", 0.2172, 0, 0], ["F", "3g", 0.6736, 0, 0.5]], "relaxed_in": "r²SCAN", "starting_structure": "a guess, made by putting other elements into another crystal's structure, with its cell estimated from like compounds, by learned potentials and a fit to DFT's volumes"}, "ground_state": {"method": "r²SCAN", "program": "our DFT code", "energy_above_hull_meV_per_atom": 31, "magnetic_order": "ferromagnetic", "kind_of_order_is_decided_in_this_method": false}, "notes_on_the_results": {"notes": ["The remaining notes are on the crystal's structure and ground state.", "The crystal lies 31 meV per atom above another structure of this formula, one built by analogy with a form of Rb₂TbF₆, in space group C2/c.", "The magnetic order is undecided, since the lowest states are too close to rank with confidence.", "A distortion to a lower symmetry strains the crystal by up to 0.8% and shifts atoms by up to 0.05 Å, which is averaged out in the structure that is given."]}, "run_times": {"this_property": ["Our DFT code, r²SCAN single point with Bader charges (9 atoms, 240 k-points, spin-polarised): 2.0 min on 4 vCPUs (Intel Xeon)."]}}